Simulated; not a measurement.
{"formula": "Cs2Ac2ZrSe6", "space_group": "C2/m", "property": "point defect", "of": {"defect": "Tm on Ac's site"}, "method": {"name": "HSE06 supercell at one k-point, with the atoms held where r²SCAN+rVV10 left them after a search in PBEsol, and corrected for its size, with the 4f electrons of Tm held in the core, as many as Tm³⁺ has", "program": "VASP 6.6.1, with our DFT code for the band gap and the permittivities, and pydefect 0.10.1 for the correction", "known_error": "This sort of defect wasn't checked systematically, but donors' levels deeper than 0.1 eV were 0.3 eV from measured ones on average, and anion vacancies' 0.5 eV; any level at which the 4f shell of Tm gains or loses an electron is missing, and so is any charge that needs one; it binds localised holes less deeply than our study in r²SCAN, by up to 2 eV in the widest gaps."}, "notes": ["Charges from +2 to −2 were calculated, in a supercell of 55 atoms whose images lie 12.9 Å apart. There, at one mean-value k-point, away from Γ, VASP relaxed 16 defect structures with PBEsol, and then, with r²SCAN+rVV10, the best at each charge that the defect held. A relaxation stops, often at its first step in the second functional, once it is predicted to gain under 4 meV more in the first or 8 meV in the second, and that gain is counted. One that runs out of steps may have up to 50 meV left. The size correction (after Kumagai and Oba) uses a static permittivity of 6.8 to 16.9 by axis.", "An electron that might trap itself beside it wasn't sought.", "The remaining notes are on the crystal's structure and ground state.", "The gap in r²SCAN+rVV10 is typically 20 to 30% too narrow, by our tests.", "With spin–orbit coupling a gap in r²SCAN+rVV10 is usually too narrow, so it needn't be nearer the real one than the gap without."], "caution": "Some of these results are doubtful; see the notes after them.", "structure": {"cell": {"a": 7.598, "b": 12.943, "c": 8.81, "beta": 107.26}, "sites": [["Cs", "4g", 0, 0.174, 0], ["Ac", "4h", 0, 0.334, 0.5], ["Zr", "2c", 0, 0, 0.5], ["Se", "4i", 0.2288, 0, 0.3124], ["Se", "8j", 0.2149, 0.149, 0.6884]], "relaxed_in": "r²SCAN+rVV10", "starting_structure": "a calculated one from the Alexandria database"}, "values": {"stable_charges": null, "transition_levels": null}, "ground_state": {"method": "r²SCAN+rVV10", "program": "our DFT code", "energy_above_hull_meV_per_atom": 68, "magnetic_order": "none"}, "notes_on_the_results": {"notes": ["VASP then ran HSE06 on four of the defect's structures and on the perfect cell, with the atoms held. Those are the states that were stable in r²SCAN or might become so, and the hybrid hasn't tested any other charge. The valence-band top is the perfect cell's highest level, moved by r²SCAN's step from its k-point to the true top, and the gap of 2.7 eV is HSE06's by our DFT code. These values leave out spin–orbit coupling, which narrows the ground state's gap by 0.14 eV.", "Its levels in HSE06 aren't settled, since the study in r²SCAN, with self-interaction taken out, traps a hole on it, and the hybrid binds it less than that study does, and by under 0.6 eV if at all, on a structure from that study.", "Counting from the valence-band top, the study from r²SCAN+rVV10's energies, in the same gap, has (+2/+1) unsettled at 0.07 eV; (+1/0) at 0.51 eV. That study's energy at a charge of +1 isn't plain r²SCAN's, whose self-interaction tends to spread a carrier. The trapped hole's energy is taken from its orbital, as calculated in the same structure without that carrier.", "These further numbers aren't settled. By HSE06's own states, at +2, +1 and 0, the metastable (+1/0) lies 0.27 eV above the valence-band top, and (+2/0) lies 0.43 eV above the valence-band top."]}, "run_times": {"this_property": ["Our DFT code, r²SCAN single point, 2 runs (11 atoms): 26 s (3×3×3 k-mesh) and 26 s (100 k-points) on 4 vCPUs.", "Our DFT code, r²SCAN single point with band energies (11 atoms, 3×3×3 k-mesh, bands at 77 k-points): 9 s on 16 vCPUs (AMD EPYC).", "Our DFT code, r²SCAN single point with band energies, 2 runs (11 atoms): 16 s (3×3×3 k-mesh, bands at 10 k-points) and 47 s (48 k-points, bands at 4 k-points) on 4 vCPUs.", "Our DFT code, HSE06 single point with band energies (11 atoms, 3×3×3 k-mesh, bands at 3 k-points): 99 s on 32 vCPUs (AMD EPYC).", "Our DFT code, r²SCAN DFPT Γ-point phonons, permittivity and Born charges with their ground state (11 atoms, 45 k-points, 144-point k-mesh for the field's response in a reduced basis): 19 min on 16 vCPUs (Intel Xeon).", "pydefect, finite-size charge corrections, 22 runs: 2 to 4 s each on 4 vCPUs, summing to 54 s.", "Its runs, timed or not, include those on the perfect crystal, and the semilocal search for the defect's structures."]}}